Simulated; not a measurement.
{"formula": "Y6ScIn", "space_group": "P4/mmm", "property": "orbital make-up of the electronic states", "method": {"name": "r²SCAN, with Löwdin's projections of the states", "program": "our DFT code", "known_error": "In our tests on 61 crystals, our DFT code and VASP agreed within 0.05 eV on a centre and 1 point on a share nine times in ten, but another choice of orbitals often changes a share by 10 to 60% of itself, and typically moves a centre by 0.1 eV, or by 0.3 for an early metal's d and 0.7 for a metal's p."}, "notes": ["Our DFT code projects the states on free atoms' orbitals, made orthogonal by Löwdin's method, and our own script averages over energy, so counts and shares are approximate.", "The remaining notes are on the crystal's structure and ground state.", "r²SCAN can give a metal moments that are too large, or that the real one lacks, and can choose the wrong order."], "structure": {"cell": {"a": 4.927, "c": 9.937}, "sites": [["Y", "1a", 0, 0, 0], ["Y", "1b", 0, 0, 0.5], ["Y", "4i", 0, 0.5, 0.2532], ["Sc", "1c", 0.5, 0.5, 0], ["In", "1d", 0.5, 0.5, 0.5]], "relaxed_in": "r²SCAN", "starting_structure": "a calculated one from the Alexandria database"}, "values": {"filled_shells": null, "shares_at_the_fermi_level_percent": null}, "ground_state": {"method": "r²SCAN", "program": "our DFT code", "energy_above_hull_meV_per_atom": 64, "magnetic_order": "antiferromagnetic"}, "notes_on_the_results": {"notes": ["A run for this analysis departs from the ground state's: a moment differs by 0.41 μB. So one of the two isn't converged, or they are in different states. For that reason its figures, which follow, don't count as the crystal's values. Filled states per atom, of the shells that this analysis covers, with their centre, and in brackets their mean energies around the 10% and the 90% mark: Y 4d, 2.1 electrons at −1.01 eV (−2.55 to −0.18); Sc 3d, 1.6 electrons at −0.62 eV (−1.66 to −0.12); In 5s, 1.2 electrons at −5.60 eV (−6.21 to −3.82); In 5p, 2.6 electrons at −1.65 eV (−3.09 to −0.48). Energies are from the Fermi level, and states are counted down to −17 eV. A shell may have gaps between its marks, and a little weight in a distant band can pull either one far out. The d shells of Y and Sc are wide enough to take in part of their neighbours' states, so their counts can be too high.", "A run for this analysis departs from the ground state's: a moment differs by 0.41 μB. So one of the two isn't converged, or they are in different states. For that reason its figures, which follow, don't count as the crystal's values. States at the Fermi level, per eV and per atom of each element: Y 4d 0.840, Sc 3d 0.834, In 5s 0.025 and In 5p 0.175. So the states there are 76% Y 4d, 13% Sc 3d, 3% In 5p and 9% in other orbitals. The d shells of Y and Sc are wide enough to take in part of their neighbours' states, so their shares can be too high. All the states, of both spins, per eV and atom: 0.832 at the Fermi level. Below it they average 1.197 over 0.3 eV and 1.100 over 1.5 eV, and above it 1.401 and 1.400. Averaged over about 0.1 eV, the curve that gives those means has 1.334 at its own Fermi level, so the figures at the Fermi level depend much on how the states are smeared and sampled. Within 1.5 eV of the Fermi level, and averaged over about 0.1 eV, that density is highest (1.90) at +1.30 eV. It is lowest (0.72) at −1.30 eV."]}, "run_times": {"this_property": ["Our DFT code, r²SCAN single point with density of states, 4 runs (16 atoms, 10×10×10 k-mesh for the density of states, spin-polarised): from 75 s (6×6×6 k-mesh) to 1.9 min (8×8×8 k-mesh) on 16 vCPUs (AMD EPYC), summing to 6.1 min."]}}